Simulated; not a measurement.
{"formula": "K3AuGe4", "space_group": "Pmmn", "property": "Seebeck coefficient against doping and temperature", "of": {"carriers": "holes"}, "method": {"name": "Boltzmann equation at a constant relaxation time, on r²SCAN's bands with spin–orbit coupling", "program": "The DFT code and BoltzTraP2 26.3.1", "known_error": "In our tests on 18 doped crystals with gaps under 1 eV in r²SCAN, it missed 76 measured coefficients by 24 μV/K in the median, and nine in ten by under 100. Our checks add no k-points between the lines that a note describes, so a value can occasionally be off by several times what they show, above all where many bands cross near an edge, as in a supercell."}, "notes": ["Each mass is that of one parabolic band with as many holes and the same conductivity or Seebeck coefficient. Those are of the holes alone, and count the undoped crystal's own among them.", "While one sign of carrier conducts, the coefficient depends on how the relaxation time changes with energy, and not on its length. The second set of values has scattering in proportion to the density of states, which in doped crystals missed measurements by more, nearly always falling short, and sometimes had the wrong sign.", "Doping only moves the Fermi level in the static crystal's bands, which is crude at 10²¹ per cm³. Phonon drag and polarons are left out, and whether the crystal can be so doped or so heated isn't calculated.", "The remaining notes are on the crystal's structure and ground state.", "In an intermetallic compound, boride, carbide or silicide of a transition metal, the gap in r²SCAN can be too wide as well as too narrow."], "caution": "Some of these results are doubtful; see the notes after them.", "structure": {"origin_choice": 2, "cell": {"a": 6.688, "b": 11.918, "c": 6.104}, "sites": [["K", "2a", 0.25, 0.25, 0.0761], ["K", "4e", 0.25, 0.0139, 0.6678], ["Au", "2b", 0.25, 0.75, 0.812], ["Ge", "4e", 0.25, 0.6346, 0.1744], ["Ge", "4f", 0.5462, 0.25, 0.5557]], "relaxed_in": "r²SCAN", "starting_structure": "a measured one from the Crystallography Open Database"}, "values": {"net_doping_per_cm3": [1e+18, 1e+19, 1e+20, 1e+21], "seebeck_coefficient_microvolt_per_K": {"300 K": [582, 384, 185, 54], "600 K": [652, 454, 258, 104], "900 K": [381, 501, 313, 142]}, "seebeck_coefficient_with_scattering_by_density_of_states_microvolt_per_K": {"300 K": [571, 372, 175, 5], "600 K": [620, 423, 224, 43], "900 K": [250, 447, 261, 82]}, "seebeck_coefficient_by_axis_microvolt_per_K": {"a": {"300 K": [572, 374, 178, 38], "600 K": [633, 438, 241, 69], "900 K": [-29, 451, 282, 102]}, "b": {"300 K": [558, 360, 167, 111], "600 K": [633, 478, 290, 162], "900 K": [-574, 331, 363, 184]}, "c": {"300 K": [583, 385, 186, 55], "600 K": [653, 456, 259, 106], "900 K": [476, 506, 315, 144]}}, "conductivity_over_relaxation_time_1e18_per_ohm_m_s": {"300 K": [0.05, 0.5, 5.1, 48], "600 K": [0.05, 0.5, 5.0, 47], "900 K": [0.091, 0.49, 4.8, 46]}, "conductivity_over_relaxation_time_by_axis_1e18_per_ohm_m_s": {"a": {"300 K": [0.013, 0.13, 1.3, 11], "600 K": [0.012, 0.12, 1.2, 9.4], "900 K": [0.032, 0.11, 1.1, 8.2]}, "b": {"300 K": [0.00059, 0.0059, 0.055, 0.62], "600 K": [0.00058, 0.0057, 0.057, 0.78], "900 K": [0.0095, 0.0079, 0.068, 0.85]}, "c": {"300 K": [0.14, 1.4, 14, 130], "600 K": [0.14, 1.4, 14, 130], "900 K": [0.23, 1.4, 13, 130]}}, "undoped_seebeck_coefficient_microvolt_per_K": {"600 K": 91, "900 K": 97}, "undoped_seebeck_coefficient_with_scattering_by_density_of_states_microvolt_per_K": {"600 K": -141, "900 K": -44}, "undoped_seebeck_coefficient_by_axis_microvolt_per_K": {"a": {"600 K": -475, "900 K": -322}, "b": {"600 K": -870, "900 K": -623}, "c": {"600 K": 330, "900 K": 252}}, "undoped_conductivity_over_relaxation_time_1e18_per_ohm_m_s": {"600 K": 0.0024, "900 K": 0.075}, "undoped_conductivity_over_relaxation_time_by_axis_1e18_per_ohm_m_s": {"a": {"600 K": 0.0014, "900 K": 0.037}, "b": {"600 K": 0.00052, "900 K": 0.015}, "c": {"600 K": 0.0053, "900 K": 0.17}}, "undoped_carriers_of_each_sign_per_cm3": {"600 K": 2.6e+16, "900 K": 8.5e+17}, "fermi_level_below_the_valence_band_top_eV": {"300 K": [-0.12, -0.06, 0.02, 0.2], "600 K": [-0.28, -0.16, -0.03, 0.18], "900 K": [-0.43, -0.28, -0.09, 0.16]}, "conductivity_mass_in_electron_masses": {"300 K": [0.56, 0.56, 0.55, 0.59], "600 K": [0.56, 0.56, 0.56, 0.6], "900 K": [0.58, 0.58, 0.58, 0.61]}, "seebeck_mass_in_electron_masses": {"300 K": [2.0, 2.0, 1.8, 1.8], "600 K": [1.7, 1.7, 1.7, 1.9], "900 K": [1.8, 1.8, 1.8, 1.9]}, "highest_power_factor_over_relaxation_time_1e10_W_per_m_K2_s": {"300 K": 18, "600 K": 51, "900 K": 93}, "doping_at_that_power_factor_per_cm3": {"300 K": 1e+20, "600 K": 1e+21, "900 K": 1e+21}, "seebeck_coefficient_at_that_power_factor_microvolt_per_K": {"300 K": 166, "600 K": 104, "900 K": 142}, "gap_of_these_bands_eV": 0.89}, "ground_state": {"method": "r²SCAN", "program": "dft", "energy_above_hull_meV_per_atom": 0, "magnetic_order": "none"}, "notes_on_the_results": {"notes": ["The undoped crystal's own electrons and holes change the coefficient by 10 μV/K or more up to 10¹⁸ per cm³ at 900 K, and the second set's often at heavier doping and lower temperature too. Those values hang on the gap, and on giving electrons and holes the same relaxation time. r²SCAN usually makes a gap too narrow. HSE06 gives these bands a gap of 1.13 eV.", "The bands have a gap of 0.89 eV, against a gap of 0.97 eV without spin–orbit coupling.", "Within 0.3 eV of their top, the valence bands have maxima at Γ (one valley), at the zone-boundary point k = (0, 0.5, 0) (one valley, 0.01 eV lower), at the zone-boundary point k = (0.5, 0.5, 0.5) (one valley, shared by 2 bands, 0.19 eV lower) and at a point near k = (0.22, 0, 0) (2 valleys, 0.24 eV lower). Here k is in the reciprocal axes of the conventional cell. Valleys with a barrier of under 15 meV between them count as one. Where two bands cross, the interpolation can make the crossing look like a valley.", "The sums count the calculated bands' states within 1.2 eV of the band edges, with BoltzTraP2's limit on the Fermi function's argument (fd._FD_XMAX) set to 60. For the second set, our script finds the mean squared velocity at each energy in bins of 0.005 meV, on up to eight randomly shifted k-meshes.", "BoltzTraP2 interpolated the bands from 932 k-points that symmetry leaves distinct, and misses further points near the edges by about 1 meV. The crystal's lattice planes lie up to 11.9 Å apart, so each k-point near a band edge was put on a line of 16 across the zone, at right angles to those planes. As a check, the sums were repeated with lines of half as many, and with a Fourier series that is smoother from one line to the next, each time with other random shifts. That changes the given tables of Seebeck coefficients and conductivities by 1% or less, with a coefficient's size taken as at least 86 μV/K and at most 500.", "The undoped values hang on the gap, and the coefficient above all on the assumption that electrons and holes have the same relaxation time. At 600 and 900 K the two sets disagree even in its sign, so the bands alone don't settle it. At 600 K they hold only for a perfect crystal, since a real one's defects can outnumber so few carriers. At 300 K so few carriers cross the gap that they aren't given.", "The values without an axis are for grains of all orientations side by side. It can conduct under 5% as well along b as it does at best, so the coefficient there is of little use, and a few carriers of the other sign can set it.", "The highest power factor is sought among the dopings of 10¹⁷ to 10²¹ per cm³ that give the coefficient the carriers' own sign, and leave the Fermi level within 0.5 eV of the gap. At 600 and 900 K it is still rising at one of those limits."]}, "run_times": {"this_property": ["r²SCAN+SOC single point with band energies, 5 runs (16 atoms, 24 k-points): from 22 s (bands at 13 k-points) to 2.5 min (bands at 116 k-points) on 16 vCPUs (Intel Xeon), summing to 7.0 min.", "r²SCAN+SOC single point with band energies, 4 runs (16 atoms, 24 k-points, bands at 148 k-points): 3.8 to 6.7 min each on 16 vCPUs (Intel Xeon), summing to 19 min.", "BoltzTraP2, band interpolation and Boltzmann transport, 3 runs (16 atoms, 14 bands): from 15 s to 26 s (both of those: 932 irreducible k-points) on 4 vCPUs (AMD EPYC), summing to 61 s.", "BoltzTraP2, band interpolation and search for valleys (16 atoms, 14 bands, 346 irreducible k-points): 5 s on 4 vCPUs (AMD EPYC).", "Together these used 6.9 vCPU-hours."]}}